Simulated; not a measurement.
{"formula": "Ca2NiIr3", "space_group": "R-3m", "property": "optical response and colour of a metal", "method": {"name": "r²SCAN", "program": "dft", "known_error": "In our tests on 21 metals, its reflectance near 633 nm missed the measured one by 4 percentage points in the median, but by 19 to 28 in copper, TiN and AuAl₂, and in an earlier test by 38 in VN."}, "notes": ["The spectrum is that of independent particles, without local fields or spin–orbit coupling. The free electrons' damping isn't calculated, but taken as 0.1 eV. The transitions between bands are smeared by 0.1 eV, and their lifetimes, which would smooth peaks and dips, are left out.", "A reflectance is a flat surface's at normal incidence, and the colour is that of its mirror reflection in daylight. They and ε are means over polarisations. The film is free-standing and has that mean ε, and the sunlight is AM1.5G. The sphere is far smaller than the wavelength, and a value for a range is a mean over photon energy.", "These are the figures of the magnetic order that is given, and can change much with that order. The plasma energy and colour can be far off if the moments are false.", "The lowest plasmon is taken as the first energy at which ε₁ rises through zero with an ε₂ under 2, or under 5 if that zero is sharp."], "caution": "The crystal's structure or ground state is in some doubt; see the notes after the results.", "values": {"unscreened_plasma_energy_of_free_electrons_eV": 3.89, "least_unscreened_plasma_energy_over_polarisations_eV": 2.84, "polarisation_of_plasmon_and_onset": "across c", "lowest_plasmon_eV": null, "interband_onset_eV": null, "reflectance_percent": {"450 nm": 64, "550 nm": 67, "633 nm": 71, "650 nm": 71}, "permittivity_at_633_nm": {"ε1": -16, "ε2": 28}, "interband_ε2": {"0.5 eV": 50, "0.75 eV": 55, "1 eV": 51, "1.25 eV": 55, "1.5 eV": 58, "2 eV": 26, "3 eV": 11, "5 eV": 5.5}, "plasmonic_quality_−ε1/ε2_at_633_nm": 0.58, "colour_CIELAB": {"L*": 86, "a*": 2, "b*": 3, "C*": 4}, "sunlight_absorbed_by_an_opaque_piece_percent": 33, "daylight_through_a_10_nm_film_percent": 19, "width_of_hyperbolic_range_eV": 0.0, "absorption_of_a_small_sphere_in_water_um2_per_um3": {"400 to 700 nm": 14, "700 to 1350 nm": 2.7}, "mean_interband_ε2_from_800_to_2500_nm": 54}, "structure": {"cell": {"a": 5.291, "c": 12.656}, "sites": [["Ca", "6c", 0, 0, 0.3759], ["Ni", "3a", 0, 0, 0], ["Ir", "9d", 0.5, 0, 0.5]], "relaxed_in": "r²SCAN", "starting_structure": "a calculated one from the Alexandria database"}, "ground_state": {"method": "r²SCAN", "program": "dft", "energy_above_hull_meV_per_atom": 4, "magnetic_order": "ferromagnetic"}, "notes_on_the_results": {"notes": ["The free electrons' plasma energy is 3.89 eV (4.3 across c and 2.8 along c). The plasmon is given for light polarised across c, where the crystal conducts best. That polarisation's ε₁ first rises through zero at 0.52 eV, but with an ε₂ of 66 that is too damped to count as a plasmon. That polarisation has no plasmon up to 24 eV.", "Up to 8 eV, the mean ε₂ of the transitions between bands has local peaks of 59 at 1.4 eV and 5.2 at 6.9 eV. For light polarised across c, the ε₂ of the transitions between bands is already over 1 at 0.3 eV, the lowest energy that is looked at, so no onset is given.", "At 633 nm, depending on the polarisation, it reflects 73% across c and 65% along c, a contrast of 8 points.", "The absorption of a small sphere of it in water has no strong, clear peak between 0.5 and 5 eV, but rises to 97 μm² per μm³ by 5 eV. The sphere's plasmon needs ε₁ near −3.5 and a small ε₂.", "From 3.67 eV to 4.60 eV, ε₁ is negative for one polarisation and positive for another, and that is the widest of several such stretches. But to count as hyperbolic it has to be larger in size than ε₂ in both, and no such range is 0.05 eV wide. Within that stretch it comes nearest at 4.20 eV, where ε is −2.4 + 7.1i across c and 1.1 + 7.8i along c.", "The remaining notes are on the crystal's structure and ground state.", "DFT often gives a metal weak moments that the real one lacks, so this one's may not be real.", "Spin–orbit coupling takes the ground state's density of states at the Fermi level from 0.56 to 0.71 per eV per atom.", "Spin–orbit coupling takes the ground state's largest spin moment from 0.24 to 0.09 μB."]}, "run_times": {"this_property": ["r²SCAN single point with independent-particle optics (6 atoms, 1,024 k-points, 107 bands, k·p interpolation between the k-points, spin-polarised): 3.0 min on 4 vCPUs (AMD EPYC)."]}}